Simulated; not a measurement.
{"formula": "In3ZrCl7", "space_group": "Cm", "property": "band gap", "method": {"name": "HSE06, without phonons or spin–orbit coupling, but for the values that name the coupling", "program": "dft", "known_error": "In our tests on 31 oxides and halides of Zn, Cd, Ga, In, Ge, Sn or Sb, HSE06's gap was nearly always narrower than the measured one, by 0.55 eV on average."}, "notes": ["Coordinates of k are in the reciprocal axes of the conventional cell."], "values": {"band_gap_eV": 2.53, "gap_type": "indirect", "valence_top_at": "Γ", "conduction_bottom_at": "zone-boundary point k = (1, 0, −0.5)", "least_direct_gap_eV": 2.57, "least_direct_gap_at": "Γ", "band_gap_with_spin_orbit_eV": 2.52}, "structure": {"cell": {"a": 10.881, "b": 8.954, "c": 8.352, "beta": 124.18}, "sites": [["In", "2a", 0, 0, 0], ["In", "4b", -0.0003, 0.2936, 0.4436], ["Zr", "2a", 0.4941, 0, 0.9472], ["Cl", "2a", 0.0055, 0, 0.3554], ["Cl", "2a", 0.3128, 0, 0.0363], ["Cl", "2a", 0.6748, 0, 0.859], ["Cl", "4b", 0.1426, 0.3076, 0.204], ["Cl", "4b", 0.3573, 0.2025, 0.7122]], "relaxed_in": "r²SCAN+rVV10", "starting_structure": "a calculated one from the Alexandria database"}, "ground_state": {"method": "r²SCAN+rVV10", "program": "dft", "energy_above_hull_meV_per_atom": 43, "band_gap_eV": 1.99, "magnetic_order": "none"}, "notes_on_the_results": {"notes": ["The gap with spin–orbit coupling is HSE06's, less the 0.01 eV that the coupling takes from the gap in r²SCAN on this structure."]}, "run_times": {"this_property": ["HSE06 single point with band energies (11 atoms, 32 k-points, bands at 3 k-points): 55 s on 16 vCPUs (Intel Xeon).", "r²SCAN single point, 2 runs (11 atoms): 16 s (32 k-points) and 34 s (120 k-points) on 4 vCPUs (Intel Xeon).", "r²SCAN single point with band energies (11 atoms, 32 k-points, bands at 77 k-points): 14 s on 16 vCPUs (Intel Xeon).", "r²SCAN single point with band energies (11 atoms, 32 k-points, bands at 11 k-points): 20 s on 4 vCPUs (Intel Xeon).", "r²SCAN+SOC single point with band energies (11 atoms, 32 k-points, with a search for the band edges over many further k-points): 56 s on 16 vCPUs (Intel Xeon).", "Together these used 38 vCPU-minutes.", "Of these, the runs added for a study of the band edges with spin–orbit coupling (methods run: r²SCAN, r²SCAN+SOC) used 23 vCPU-minutes.", "A calculation may also rest on runs that weren't added for it."]}}